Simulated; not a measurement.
{"formula": "Sr3Ni4P4", "space_group": "Immm", "property": "electric field gradients and quadrupole couplings", "method": {"name": "r²SCAN", "program": "our DFT code", "known_error": "In our tests on 74 crystals, 83 quadrupole couplings of various elements lay typically 10% from the measured ones, and within 25% four times in five, though small ones can be far off."}, "notes": ["The gradients are for atoms at rest. Vzz is the tensor's principal value of largest size. A coupling is the size of eQVzz/h, for the isotope's tabulated quadrupole moment Q (Stone, IAEA, INDC(NDS)-0833, 2021). A site's number counts its element's sites in the structure's order."], "caution": "Some of these results are doubtful; see the notes after them.", "values": {"sites": {"Sr1": {"Vzz_1e21_V_per_m2": -2.63, "asymmetry": 0.95, "isotope": "87Sr", "quadrupole_coupling_size_MHz": 19.4, "highest_NQR_line_MHz": 2.98}, "Sr2": {"Vzz_1e21_V_per_m2": -2.78, "asymmetry": 0.51, "isotope": "87Sr", "quadrupole_coupling_size_MHz": 20.5, "highest_NQR_line_MHz": 3.34}, "Ni1": {"Vzz_1e21_V_per_m2": 0.87, "asymmetry": 0.9, "Vzz_axis": "along c", "isotope": "61Ni", "quadrupole_coupling_size_MHz": 3.41, "highest_NQR_line_MHz": 1.92}, "Ni2": {"Vzz_1e21_V_per_m2": 4.1, "asymmetry": 0.6, "Vzz_axis": "along b", "isotope": "61Ni", "quadrupole_coupling_size_MHz": 16.0, "highest_NQR_line_MHz": 8.49}, "P1": {"Vzz_1e21_V_per_m2": 9.35, "asymmetry": 0.12}, "P2": {"Vzz_1e21_V_per_m2": 0.75, "asymmetry": 0.59}}}, "structure": {"cell": {"a": 3.979, "b": 4.24, "c": 22.834}, "sites": [["Sr", "2a", 0, 0, 0], ["Sr", "4j", 0.5, 0, 0.149], ["Ni", "4i", 0, 0, 0.2499], ["Ni", "4j", 0.5, 0, 0.4007], ["P", "4i", 0, 0, 0.4464], ["P", "4j", 0.5, 0, 0.3006]], "relaxed_in": "r²SCAN", "starting_structure": "a calculated one from the Alexandria database"}, "ground_state": {"method": "r²SCAN", "program": "our DFT code", "energy_above_hull_meV_per_atom": 79, "magnetic_order": "none"}, "notes_on_the_results": {"notes": ["By Löwdin's projections, Ni1's d orbitals hold 8.89 electrons, and dxy + dx²−y² − (dxz + dyz)/2 − dz² is −0.05, with z along the axis of Vzz; Ni2's d orbitals hold 8.93 electrons, and dxy + dx²−y² − (dxz + dyz)/2 − dz² is −0.20, with z along the axis of Vzz. These counts move charge from anions to cations, so they compare only between sites with like neighbours, and to about 0.03 electron. A positive imbalance makes Vzz more positive, but uneven p orbitals, which aren't counted, often outweigh it.", "The gradient at Ni1 and Ni2 is less sure than the known error says. In our repeats of gradients over 0.3 × 10²¹ V/m² that passed our other checks, our DFT code's and VASP's sizes differed by over a quarter at 17 of 48 sites of Ni and 12 of 44 of Ir, against 4% of all others.", "At Sr1, Sr2, P1 and P2, a coarser mesh of k-points may change the gradient by up to a quarter, or by 0.04 × 10²¹ V/m² where it is small.", "Where the asymmetry is near 1, Vzz's sign and axis say little."]}, "run_times": {"this_property": ["Our DFT code, r²SCAN single point with electric field gradients, 2 runs (11 atoms): 15 s (560 k-points) and 21 s (1,024 k-points) on 16 vCPUs (Intel Xeon).", "Our DFT code, r²SCAN single point (11 atoms, 560 k-points): 24 s on 16 vCPUs (Intel Xeon).", "Together these used 16 vCPU-minutes."]}}